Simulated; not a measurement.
{"material": "5 layers of InSe, stacked as AbbA CaaC AbbA CaaC AbbA", "series": ["5 layers of InSe: the stacking changes", "InSe in alternating (ABA) stacking: the number of layers changes"], "method": "Plane-wave PAW DFT in VASP, with static nuclei and a dipole correction, for a free-standing stack. It's relaxed in r²SCAN+rVV10 at 380 eV and 9×9 k-points, and again in each of rev-vdW-DF2, optB86b-vdW and LDA, on that method's own lattice. The lattice is the lone layer's. HSE06-D3(BJ) gives single points on the r²SCAN+rVV10 structures, at 350 eV and 6×6 k-points. Levels are generalised Kohn–Sham ones, on the mesh and the lines of symmetry, or for HSE06 on its mesh and at the main method's edges and valleys. Spin–orbit coupling is left out unless it's named, and starts with spin were tried in r²SCAN+rVV10. Each layer's type of structure is assumed, and it may never have been made in that form. The stacking is chosen, and keeps its threefold symmetry. It needn't be the lowest. The FFT grids are set by hand, so that compared runs share them, and VASP warns wherever one is under its accurate size.", "definitions": "A stacking's letters are its planes' sites from the bottom, with capitals for the anions and a space between layers. Two layers are parallel if the sites run the same way from the first plane of each to its second. The binding energy is against the layers alone on the same lattice, per area of one interface, and a spacing is between the facing planes of atoms. The potential's step is the electrostatic potential in the vacuum above less that below, and so is positive where the dipole points up. An electron's vacuum level is that much higher below than above. The polarisation is the dipole per area, which is ε₀ times the step. The moved electrons are those that cross the middle of a gap as the layers are put together.", "known_errors": ["Against measurements, r²SCAN+rVV10's mean absolute error, as a share of their mean, is 16% for the steps of BN's and four dichalcogenides' parallel stacks of 2 to 6 layers (chiefly Wang et al., arXiv:2108.07659, and Cao et al., arXiv:2407.20303; 14 values, mostly too low; 18% in changes between like cases, with 13 of 16 the right way; mark met); 0.3% for hexagonal layers' lattice constants, against their bulk crystals' (11 values, mostly too high; 2.2% in changes between like cases, with 53 of 53 the right way; mark met); 1.6% for the distances between layers' middles, against their bulk crystals' (13 values, mostly too high; 3.4% in changes between like cases, with 67 of 67 the right way; mark met). The marks are our own, and were set beforehand.", "r²SCAN+rVV10's steps are 10% off measured ones in bilayers and 20% in thicker stacks, for BN and dichalcogenides. It puts MoS₂'s above those of WS₂, MoSe₂ and WSe₂, where the one study of all four puts it lowest.", "The LDA has no long-range dispersion. Its binding energies in an early sample of bilayers differ from r²SCAN+rVV10's by 34% (144 cases, mostly below, and 50% at worst).", "Band edges and gaps weren't checked against measurements. These methods' gaps, HSE06's included, are usually under a free layer's quasiparticle gap."], "layers": [{"layer": "InSe", "structure": "of GaSe's type", "r²SCAN+rVV10": {"own_lattice_constant_A": 4.005, "strain_percent": 0.0, "size_of_its_own_step_V": 0.0}}], "each_layer_against_the_one_below": ["parallel", "parallel", "parallel", "parallel"], "lattice_constant_A": {"r²SCAN+rVV10": 4.005, "rev-vdW-DF2": 4.035, "optB86b-vdW": 4.022, "LDA": 3.951}, "binding_energy_meV_per_A2": {"r²SCAN+rVV10": 14.89, "LDA": 10.19}, "spacings_from_the_bottom_A": {"r²SCAN+rVV10": [3.126, 3.115, 3.115, 3.126], "rev-vdW-DF2": [3.012, 3.008, 3.008, 3.012], "optB86b-vdW": [3.011, 3.008, 3.008, 3.011], "LDA": [2.871, 2.872, 2.872, 2.871]}, "potential's_step_mV": {"r²SCAN+rVV10": 0.0, "rev-vdW-DF2": 0.0, "optB86b-vdW": 0.0, "LDA": 0.0, "HSE06-D3(BJ)": 0.0}, "methods_agree_on_its_sign": "too small to tell", "polarisation_pC_per_m": {"r²SCAN+rVV10": 0.0, "rev-vdW-DF2": 0.0, "optB86b-vdW": 0.0, "LDA": 0.0, "HSE06-D3(BJ)": 0.0}, "rise_of_the_mean_potential_at_the_atoms_from_each_layer_to_the_next_mV": {"r²SCAN+rVV10": [16.3, -1.6, 1.6, -16.2], "rev-vdW-DF2": [31.8, -9.2, 9.2, -31.8], "rev-vdW-DF2 with spin–orbit coupling": [32.0, -9.4, 9.4, -32.0], "optB86b-vdW": [30.6, -9.3, 9.3, -30.6], "LDA": [37.7, -16.2, 16.2, -37.7], "HSE06": [13.7, 0.5, -0.5, -13.7]}, "electrons_moved_up_across_each_gap_1e12_per_cm2": {"r²SCAN+rVV10": [-0.45, 0.34, -0.34, 0.45]}, "gap_eV": {"r²SCAN+rVV10": 1.098, "rev-vdW-DF2": 0.522, "rev-vdW-DF2 with spin–orbit coupling": 0.505, "optB86b-vdW": 0.597, "LDA": 0.594, "HSE06": 1.428}, "valence_and_conduction_edges_against_the_vacuum_above_eV": {"r²SCAN+rVV10": [-5.673, -4.574], "rev-vdW-DF2": [-5.588, -5.066], "rev-vdW-DF2 with spin–orbit coupling": [-5.562, -5.057], "optB86b-vdW": [-5.562, -4.964], "LDA": [-5.498, -4.903], "HSE06": [-5.876, -4.448]}, "their_places": {"r²SCAN+rVV10": ["0.07 of the way from Γ to K, with 10%, 25%, 31%, 25% and 10% on the layers from the bottom", "Γ, with 14%, 22%, 28%, 22% and 14% on the layers from the bottom"], "rev-vdW-DF2 with spin–orbit coupling": ["0.12 of the way from Γ to K, with 12%, 24%, 29%, 24% and 12% on the layers from the bottom", "Γ, with 18%, 21%, 23%, 21% and 18% on the layers from the bottom"], "HSE06": ["0.09 of the way from Γ to M, with 9%, 25%, 32%, 25% and 9% on the layers from the bottom", "Γ, with 13%, 23%, 28%, 23% and 13% on the layers from the bottom"]}, "r²SCAN+rVV10_structure": {"cell_A": [[3.4685, -2.0026, 0.0], [3.4685, 2.0026, 0.0], [0.0, 0.0, 54.0]], "fractional_positions": {"Se": "0.0000 0.0000 0.1369; 0.0000 0.0000 0.2359; 0.6667 0.6667 0.2938; 0.6667 0.6667 0.3928; 0.0000 0.0000 0.4505; 0.0000 0.0000 0.5495; 0.6667 0.6667 0.6072; 0.6667 0.6667 0.7062; 0.0000 0.0000 0.7641; 0.0000 0.0000 0.8631", "In": "0.3333 0.3333 0.1606; 0.3333 0.3333 0.2123; 0.0000 0.0000 0.3175; 0.0000 0.0000 0.3691; 0.3333 0.3333 0.4742; 0.3333 0.3333 0.5258; 0.0000 0.0000 0.6309; 0.0000 0.0000 0.6825; 0.3333 0.3333 0.7877; 0.3333 0.3333 0.8394"}}, "run_times": ["r²SCAN+rVV10 relaxation in VASP, 3 runs (4 atoms): 139 to 314 s each on 8 vCPUs (AMD EPYC, Intel Xeon).", "r²SCAN+rVV10 relaxation in VASP (20 atoms): 1,613 s on 32 vCPUs (Intel Xeon).", "r²SCAN+rVV10 single point and bands in VASP (20 atoms): 1,086 s on 32 vCPUs (AMD EPYC).", "rev-vdW-DF2 relaxation in VASP, 2 runs (4 atoms): 170 to 180 s each on 8 vCPUs (AMD EPYC, Intel Xeon).", "rev-vdW-DF2 relaxation in VASP (20 atoms): 648 s on 16 vCPUs (AMD EPYC).", "rev-vdW-DF2 single point and bands in VASP (20 atoms): 371 s on 32 vCPUs (AMD EPYC).", "rev-vdW-DF2 single point and bands with spin–orbit coupling in VASP (20 atoms): 2,189 s on 32 vCPUs (AMD EPYC).", "optB86b-vdW relaxation in VASP, 2 runs (4 atoms): 99 to 178 s each on 8 vCPUs (AMD EPYC, Intel Xeon).", "optB86b-vdW relaxation in VASP (20 atoms): 1,063 s on 16 vCPUs (AMD EPYC).", "optB86b-vdW single point and bands in VASP (20 atoms): 318 s on 32 vCPUs (Intel Xeon).", "LDA relaxation in VASP, 2 runs (4 atoms): 37 to 49 s each on 8 vCPUs (AMD EPYC, Intel Xeon).", "LDA relaxation in VASP (20 atoms): 722 s on 16 vCPUs (AMD EPYC).", "LDA single point and bands in VASP (20 atoms): 321 s on 32 vCPUs (AMD EPYC).", "r²SCAN+rVV10 single points with spin in VASP (20 atoms): 1,722 s on 32 vCPUs (AMD EPYC).", "r²SCAN+rVV10 single points of the layers, together and alone, in VASP (20 atoms): 995 s on 32 vCPUs (Intel Xeon).", "HSE06-D3(BJ) single point in VASP (20 atoms): 2,940 s on 32 vCPUs (AMD EPYC)."]}